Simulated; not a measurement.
{"formula": "Mg6Bi2AsN", "space_group": "Fm-3m", "property": "relaxed structure and formation energy", "method": {"name": "r²SCAN", "program": "our DFT code", "known_error": "On compounds other than oxides and halides in our tests, it missed measured formation enthalpies by 0.06 eV per atom and volumes by 1.6% on average. Its competing phases and elements may have used any of our builds. Put on one zero, their energies agreed within 0.13 meV per atom in nine of ten, but about one magnetic run in fifty ended in another state."}, "notes": ["A learned potential took the relaxation's first steps, and DFT finished it. No distortion of lower symmetry was looked for, except any that an order of spins or orbitals brings, so the crystal may be unstable against one.", "The values with spin–orbit coupling rest on a further run, with no atom moved. All the others leave it out. In our tests on six compounds, our DFT code and VASP differed by 0.01 eV per atom on average in the coupling's effect on the formation energy.", "The hull is built from a list of measured and predicted phases of these elements, in the same method. Most of those were relaxed by a learned potential and then loosely by DFT, which in a few left the potential's cell as it was.", "Without spin–orbit coupling, which lowers free atoms of Tl, Pb, Bi and Po, the cohesive energy is too high.", "Our list of phases has no other structure of this formula, so none was compared.", "Its two gaps alone don't show whether spin–orbit coupling has inverted the bands.", "Without spin–orbit coupling, the gap in r²SCAN of a compound of Pb, Bi or Po can be far wider than the real one, as it is in PbTe and Bi₂Te₃.", "With spin–orbit coupling a gap in r²SCAN is usually too narrow, unless the bands are inverted, so it needn't be nearer the real one than the gap without."], "structure": {"cell": {"a": 9.37}, "sites": [["Mg", "24e", 0.273, 0, 0], ["Bi", "8c", 0.25, 0.25, 0.25], ["As", "4a", 0, 0, 0], ["N", "4b", 0.5, 0.5, 0.5]], "relaxed_in": "r²SCAN", "before_relaxation": {"source": "a calculated one from the Alexandria database", "space_group": "Fm-3m", "cell": {"a": 9.461}, "sites": [["Mg", "24e", 0.2734, 0, 0], ["Bi", "8c", 0.25, 0.25, 0.25], ["As", "4a", 0, 0, 0], ["N", "4b", 0.5, 0.5, 0.5]]}}, "values": {"formation_energy_eV_per_atom": -0.543, "energy_above_hull_meV_per_atom": 65, "cohesive_energy_eV_per_atom": 2.79, "band_gap_eV": 0.7, "gap_is_direct": true, "least_direct_gap_eV": 0.7, "density_g_per_cm3": 5.27, "volume_Å3_per_atom": 20.57, "magnetic_order": "none", "formation_energy_with_spin_orbit_eV_per_atom": -0.526, "band_gap_with_spin_orbit_eV": 0.34, "least_direct_gap_with_spin_orbit_eV": 0.34, "dimensions_of_bonding": 3, "is_polar": false, "nearest_neighbours_Å": {"Mg–N": 2.13, "Mg–As": 2.56, "Mg–Bi": 3.32}, "neighbours": {"Mg": "1 N at 2.13 Å, 1 As at 2.56 Å (N–Mg–As 180°), 4 Mg at 3.01 Å and 4 Bi at 3.32 Å", "Bi": "12 Mg at 3.32 Å [cuboctahedron]", "As": "6 Mg at 2.56 Å [AsMg₆ octahedron]", "N": "6 Mg at 2.13 Å [NMg₆ octahedron]"}, "lowest_mixture_of_other_formulas": [{"formula": "Mg3Bi2", "space_group": "Ia-3", "share_of_atoms": 0.5, "formation_energy_eV_per_atom": -0.324, "structure_is_from": "the Materials Project"}, {"formula": "Mg3AsN", "space_group": "Pm-3m", "share_of_atoms": 0.5, "formation_energy_eV_per_atom": -0.892, "structure_is_from": "the Materials Project"}], "energy_above_that_mixture_meV_per_atom": 65}, "notes_on_the_results": {"notes": ["The formation energy is relative to hcp Mg, rhombohedral Bi, black As (not its usual form) and N₂ molecules.", "No moments survive from a start with parallel spins.", "The band gap is direct, at Γ."]}, "run_times": {"relaxation_and_ground_state": ["The learned potential PET-MAD, first guess at the structure, which DFT may not use (10 atoms): 11 s on 4 vCPUs (AMD EPYC).", "Our DFT code, r²SCAN single point, 3 runs (10 atoms): from 4 s (6×6×6 k-mesh) to 6 s (4×4×4 k-mesh, spin-polarised) on 4 vCPUs (AMD EPYC), summing to 14 s.", "Our DFT code, r²SCAN relaxation (10 atoms, 5×5×5 k-mesh, 4 steps): 5 s on 4 vCPUs (AMD EPYC).", "Our DFT code, r²SCAN single point with band energies, 2 runs (10 atoms, 5×5×5 k-mesh): 4 s (bands at 2 k-points) and 5 s (bands at 29 k-points) on 4 vCPUs (AMD EPYC).", "Our DFT code, r²SCAN+SOC single point with band energies (10 atoms, 4×4×4 k-mesh, bands at 6 k-points): 7 s on 4 vCPUs (AMD EPYC).", "Our DFT code, r²SCAN+SOC single point with band energies (10 atoms, 4×4×4 k-mesh, with a search for the band edges over many further k-points): 7 s on 16 vCPUs (AMD EPYC).", "Together these used 4.9 vCPU-minutes."]}}